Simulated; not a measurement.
{"film": "amorphous TiO₂", "guest": "Co", "charge": "+2", "method": "Plane-wave PAW DFT in our DFT code, at Γ, in fixed periodic cells with one added atom of the guest. Many starts were proposed by a learned potential, and r²SCAN found every structure here, with a cutoff of 330 eV, coarse grids and a held total spin. Energies are single points at those structures, with a free spin and the program's search for lower electronic states, in r²SCAN, r²SCAN+rVV10 and PBEsol at 570 eV, and in HSE06 and DD-PBE0 at 510 eV. (The cutoffs are smooth, and the program's warnings quote their upper ends, 10% higher.) Another method may prefer another site, spin or path than r²SCAN's. DD-PBE0 is PBE0 with 1/ε∞ of exact exchange, here 0.18. A full shell with a wide gap was tested for a magnetic state only in r²SCAN. There is no spin–orbit coupling, and no thermal or zero-point term. A cell's highest filled and lowest empty Kohn–Sham levels are given where they lie at the guest, shifted for its images, which can put them outside the gap.", "cells": "The film is modelled by 6 periodic cells, with no surface, which were chosen from 8 for a low energy and a wide gap. First the learned potential PET-MAD-S 1.6 quenched them from the melt at a median rate of about 50 K/ps, with springs to keep hot anions from pairing. r²SCAN, in an earlier build of our DFT code, then aged each by keeping whichever of over 100 local disturbances lowered it, and r²SCAN+rVV10 relaxed it to zero stress. This record uses 3 of them.", "check_against_measurements": "This film and charge haven't been checked. In the method's main check, which it missed, singly charged ions' barriers in SiO₂ and As₂Se₃ were about a quarter too low. Six looser comparisons were from 56% too low to 31% too high, and four disputed or doubtful measurements were missed by factors of 2 to 9.", "known_errors": "Cells' barriers scatter by a median 21% of their mean. A missed chain leaves a barrier too high, and a missed site too low. Searched twice as hard from another seed, 11 barriers under 2.8 eV moved by a mean of 7% (37% at worst). Higher ones are usually too high: 11 moved by a mean of 12% (39% at worst), mostly downwards. The RPA, at r²SCAN's structures, differed from 113 full shells' barriers by a mean of 4%, and VASP's r²SCAN from 14 barriers by 1%. In cells four times as large, 9 barriers at charge +1 moved by a mean of 1.4%, and 3 other saddles weren't found again. Real films have rarer and deeper traps, and other defects, than a few small cells do.", "film_alone": {"atoms_in_a_cell": {"O": 72, "Ti": 36}, "density_g_per_cm3": 3.83, "r²SCAN_permittivity_at_Γ_as_a_median_of_three_cells": {"static": 33.0, "optical": 5.44}, "gap_at_Γ_eV": {"r²SCAN": 3.01, "r²SCAN+rVV10": 3.01, "PBEsol": 2.63, "HSE06": 4.2, "DD-PBE0": 4.3}}, "definitions": "A cell's barrier is the highest top on the lowest chain of hops found that takes the guest from its lowest site to a site at least 10 Å away, and counts from the lowest site. The search, in r²SCAN, pulled the guest from the low sites in many directions, ran elastic bands between some of them, converged the saddles that mattered, and relaxed to both sides of each. The other methods were run only at the first site and r²SCAN's one or two highest tops, so they can miss their own highest. It's that atom's own barrier, with no field and no other defect. The charge is the whole cell's, and the barrier has no correction for its images. The film's strain energy is that of its atoms as they stand, with the guest taken away, over the untouched film. Its lasting change compares the last site with the first, each emptied and relaxed. Two of the film's atoms count as bonded up to 0.33 Å over their covalent radii's sum, unless both are Si, Ge, B or P and they share two or more N, O or C neighbours. A bond is listed as broken or made only if their distance also changes by over 0.5 Å, and a metal's contacts with metals, Si or Ge aren't listed.", "this_charge's_mean_energy_over_the_stablest_at_mid-gap_eV": {"r²SCAN": 0.0, "HSE06": 0.0}, "mean_barrier_eV": {"r²SCAN": 2.06, "r²SCAN+rVV10": 2.08, "PBEsol": 1.64, "HSE06": 2.18, "DD-PBE0": 2.08}, "methods_spread_percent_of_r²SCAN's": 26, "methods_agree_on_the_cells'_order": false, "rates": {"about": "log₁₀ of the rate a second of such a move, from each method's mean barrier, with an assumed prefactor of 10¹³ a second, no field, and the film and the charge unchanged. An error of 0.2 eV is 1.5 powers of ten at 400 °C.", "100 °C": {"r²SCAN": -14.8, "r²SCAN+rVV10": -15.1, "PBEsol": -9.1, "HSE06": -16.4, "DD-PBE0": -15.1, "r²SCAN's_slowest_and_fastest_cells": [-16.2, -13.8]}, "400 °C": {"r²SCAN": -2.4, "r²SCAN+rVV10": -2.6, "PBEsol": 0.7, "HSE06": -3.3, "DD-PBE0": -2.6, "r²SCAN's_slowest_and_fastest_cells": [-3.2, -1.9]}}, "by_cell": {"cell 1": {"search": "219 pulls and 10 bands met 93 sites and 21 converged saddles, in 7,160 force calls, of which the last 4,090 gained little or nothing.", "barrier_eV": {"r²SCAN": 2.04, "r²SCAN+rVV10": 2.06, "PBEsol": 1.46, "HSE06": 2.06, "DD-PBE0": 2.05}, "r²SCAN": {"lowest_site": {"film's_bonds_changed": "none", "neighbours_Å": "O 2.00, O 2.00, O 2.00, O 2.02", "guest's_Bader_charge_e": 1.41, "cell's_moment_μB": 3.0, "guest's_Hirshfeld_moment_μB": 2.65, "highest_filled_level": {"over_the_film's_valence_edge_eV": 0.79, "share_on_the_guest": 0.81}, "film's_strain_energy_eV": 1.59, "atoms_within_3.6_Å_of_the_guest_xyz": "O 0.90 1.73 0.44; O -1.43 -0.31 -1.36; O -0.35 -0.75 1.82; O 1.67 -0.13 -1.13; O 0.44 -2.39 -1.79; O 1.18 -2.65 0.87; Ti 2.46 1.63 -0.97; Ti -1.45 -2.04 -2.05; Ti 2.08 1.43 2.05; Ti 1.10 -1.83 2.50; O 2.31 -0.38 2.31; Ti 2.16 -1.62 -2.09; Ti -2.41 1.10 -2.29; O 0.20 1.30 3.26"}, "highest_top": {"distance_from_the_lowest_site_Å": 3.7, "film's_bonds_changed_since_then": "none", "neighbours_Å": "O 1.80, O 1.83, O 1.87", "guest's_Bader_charge_e": 1.28, "cell's_moment_μB": 3.0, "guest's_Hirshfeld_moment_μB": 2.47, "highest_filled_level": {"over_the_film's_valence_edge_eV": 0.79, "share_on_the_guest": 0.72}, "lowest_empty_level": {"over_the_film's_valence_edge_eV": 2.14, "share_on_the_guest": 0.49}, "film's_strain_energy_eV": 2.26, "atoms_within_3.6_Å_of_the_guest_xyz": "O -1.77 0.01 0.30; O 1.43 0.09 1.14; O 0.84 0.13 -1.66; Ti 2.52 0.03 -0.62; O 1.80 -1.97 -0.22; O -0.34 2.18 1.56; Ti -2.33 -1.20 -0.96; Ti -1.68 0.92 2.08; O -1.02 -2.09 -1.75; Ti -0.33 1.01 -2.79; O 0.44 -1.98 2.41; O -2.06 0.20 -2.48; O -0.70 2.51 -1.93; Ti 2.13 -1.84 1.66; O -0.13 0.44 3.31; O 2.74 1.77 -0.76; Ti 1.49 1.44 2.66; O -2.11 -0.92 2.62"}, "hops": [{"top_eV": 1.37, "neighbours_at_the_top_Å": "O 1.87, O 1.90, O 1.96", "next_site_eV": 0.5, "neighbours_there_Å": "O 2.02, O 2.03, O 2.05, O 2.12, O 2.12, O 2.19, Ti 2.57", "guest_moves_Å": 3.1, "film's_largest_move_Å": 0.4, "lesser_sites_passed": 1}, {"top_eV": 2.04, "neighbours_at_the_top_Å": "O 1.80, O 1.83, O 1.87", "next_site_eV": 0.72, "neighbours_there_Å": "O 1.93, O 1.97, O 1.98, O 2.04, O 2.09", "guest_moves_Å": 2.5, "film's_largest_move_Å": 0.4}, {"top_eV": 1.82, "neighbours_at_the_top_Å": "O 1.93, O 1.96, O 2.04, O 2.18, O 2.43", "next_site_eV": 1.22, "neighbours_there_Å": "O 1.88, O 1.89, O 1.97, O 2.02", "guest_moves_Å": 3.7, "film's_largest_move_Å": 0.6, "lesser_sites_passed": 3}, {"top_eV": 1.66, "top_is": "the highest point of a pull or a band, as no saddle converged", "neighbours_at_the_top_Å": "O 1.82, O 1.85, O 1.97, O 2.14", "next_site_eV": 1.19, "neighbours_there_Å": "O 1.86, O 1.89, O 2.13, O 2.14, O 2.25, O 2.29", "guest_moves_Å": 1.6, "film's_largest_move_Å": 0.3, "lesser_sites_passed": 1}, {"top_eV": 1.61, "top_is": "the highest point of a pull or a band, as no saddle converged", "neighbours_at_the_top_Å": "O 1.81, O 1.98, O 2.01, O 2.07, O 2.44", "next_site_eV": 1.36, "neighbours_there_Å": "O 1.80, O 1.93, O 1.96, O 1.96", "guest_moves_Å": 0.6, "film's_largest_move_Å": 0.4}, {"top_eV": 1.74, "neighbours_at_the_top_Å": "O 1.80, O 1.85, O 1.88, O 2.07", "next_site_eV": 1.69, "neighbours_there_Å": "O 1.81, O 1.85, O 1.92, O 1.94", "guest_moves_Å": 1.3, "film's_largest_move_Å": 0.5, "lesser_sites_passed": 1}], "film's_bonds_changed_at_the_end": {"broken": {"Ti–O": 6}, "made": {"Ti–O": 3}}, "lasting_change_in_the_film_eV": 0.0}}, "cell 2": {"search": "228 pulls and 13 bands met 93 sites and 18 converged saddles, in 7,800 force calls, of which the last 3,980 gained little or nothing.", "barrier_eV": {"r²SCAN": 2.16, "r²SCAN+rVV10": 2.18, "PBEsol": 1.61, "HSE06": 2.27, "DD-PBE0": 2.2}, "r²SCAN": {"lowest_site": {"film's_bonds_changed": "none", "neighbours_Å": "O 1.96, O 2.06, O 2.10, O 2.15, O 2.21", "guest's_Bader_charge_e": 1.44, "cell's_moment_μB": 3.0, "guest's_Hirshfeld_moment_μB": 2.66, "highest_filled_level": {"over_the_film's_valence_edge_eV": 0.88, "share_on_the_guest": 0.82}, "film's_strain_energy_eV": 1.59, "atoms_within_3.6_Å_of_the_guest_xyz": "O -0.37 -0.64 -1.82; O 0.45 0.78 1.85; O 1.15 -1.74 0.14; O -0.10 2.10 -0.41; O -1.61 -0.80 1.30; O 2.00 0.45 -1.60; O 2.88 0.17 0.68; Ti -0.09 2.71 1.30; Ti 2.86 -1.18 -0.66; Ti -1.52 0.29 2.76; O -1.29 -2.83 -0.69; Ti 1.11 -0.49 -2.97; O -1.84 1.99 1.84; Ti 2.27 0.50 2.44; O -1.94 1.38 -2.39; Ti -0.45 2.48 -2.28; Ti 0.42 -3.39 0.20; Ti -1.40 -2.15 -2.40"}, "highest_top": {"distance_from_the_lowest_site_Å": 3.0, "film's_bonds_changed_since_then": "none", "neighbours_Å": "O 1.83, O 1.87, O 1.88, O 2.27", "guest's_Bader_charge_e": 1.3, "cell's_moment_μB": 3.0, "guest's_Hirshfeld_moment_μB": 2.51, "highest_filled_level": {"over_the_film's_valence_edge_eV": 0.6, "share_on_the_guest": 0.4}, "lowest_empty_level": {"over_the_film's_valence_edge_eV": 2.4, "share_on_the_guest": 0.73}, "film's_strain_energy_eV": 2.21, "atoms_within_3.6_Å_of_the_guest_xyz": "O 0.30 1.73 -0.49; O -0.66 -1.70 -0.41; O 1.79 -0.54 -0.14; O -2.14 0.42 -0.63; Ti -1.39 2.12 0.07; Ti 1.05 -2.31 -0.54; Ti -2.44 -1.26 0.36; O -1.77 1.36 1.77; O 1.10 -2.72 1.25; O -1.76 -1.85 2.00; Ti 2.03 2.74 -0.36; O 0.60 -0.71 3.36; O -1.80 -0.72 -2.90; Ti 3.41 -0.39 -1.05"}, "hops": [{"top_eV": 2.16, "neighbours_at_the_top_Å": "O 1.83, O 1.87, O 1.88, O 2.27", "next_site_eV": 0.72, "neighbours_there_Å": "O 1.85, O 1.92, O 1.92, O 2.11", "guest_moves_Å": 4.6, "film's_largest_move_Å": 0.3, "lesser_sites_passed": 2}, {"top_eV": 1.9, "top_is": "the highest point of a pull or a band, as no saddle converged", "neighbours_at_the_top_Å": "O 1.85, O 1.91, O 1.97, O 1.99, O 2.17", "next_site_eV": 0.38, "neighbours_there_Å": "O 2.03, O 2.04, O 2.04, O 2.10, O 2.17", "guest_moves_Å": 3.1, "film's_largest_move_Å": 0.3}, {"top_eV": 1.54, "neighbours_at_the_top_Å": "O 1.89, O 1.94, O 2.01, O 2.12, O 2.51", "next_site_eV": 1.11, "neighbours_there_Å": "O 1.95, O 2.01, O 2.01, O 2.08", "guest_moves_Å": 4.3, "film's_largest_move_Å": 0.4, "lesser_sites_passed": 2}, {"top_eV": 1.73, "neighbours_at_the_top_Å": "O 1.95, O 2.14, O 2.17, O 2.35", "next_site_eV": 0.59, "neighbours_there_Å": "O 1.96, O 1.96, O 1.98, O 2.02, O 2.39", "guest_moves_Å": 3.0, "film's_largest_move_Å": 0.5}], "film's_bonds_changed_at_the_end": "none", "lasting_change_in_the_film_eV": 0.0}}, "cell 3": {"search": "11 paths that a learned potential proposed, 248 pulls and 38 bands met 153 sites and 52 converged saddles, in 11,769 force calls, of which the last 4,454 gained little or nothing.", "barrier_eV": {"r²SCAN": 1.99, "r²SCAN+rVV10": 1.99, "PBEsol": 1.86, "HSE06": 2.2, "DD-PBE0": 2.0}, "r²SCAN": {"lowest_site": {"film's_bonds_changed": "none", "neighbours_Å": "O 1.98, O 2.06, O 2.06, O 2.09, O 2.09, O 2.44", "guest's_Bader_charge_e": 1.4, "cell's_moment_μB": 3.0, "guest's_Hirshfeld_moment_μB": 2.59, "highest_filled_level": {"over_the_film's_valence_edge_eV": 1.08, "share_on_the_guest": 0.82}, "film's_strain_energy_eV": 1.45, "atoms_within_3.6_Å_of_the_guest_xyz": "O 1.74 -0.89 0.30; O -0.01 -0.93 -1.84; O -0.57 1.79 0.86; O 1.18 1.40 -1.01; O -2.06 -0.02 -0.34; O -1.13 -0.33 2.13; O -1.02 -2.31 0.15; Ti 2.75 0.54 -0.23; Ti -2.33 -1.30 1.12; Ti -1.78 -0.21 -2.28; Ti -2.04 2.19 -0.19; O -1.71 1.77 -2.05; Ti 0.00 -2.94 -1.36; O 1.81 -0.01 2.69; Ti -1.11 1.69 2.69; Ti 2.14 -1.63 2.12; O 0.42 -2.23 2.58; O 2.63 1.96 1.08; Ti 0.96 3.15 -1.30"}, "highest_top": {"distance_from_the_lowest_site_Å": 10.5, "film's_bonds_changed_since_then": {"broken": {"Ti–O": 4}, "made": {"Ti–O": 5}}, "neighbours_Å": "O 1.92, O 2.03, O 2.04, O 2.23", "guest's_Bader_charge_e": 1.37, "cell's_moment_μB": 3.0, "guest's_Hirshfeld_moment_μB": 2.62, "highest_filled_level": {"over_the_film's_valence_edge_eV": 0.53, "share_on_the_guest": 0.75}, "lowest_empty_level": {"over_the_film's_valence_edge_eV": 2.58, "share_on_the_guest": 0.71}, "film's_strain_energy_eV": 2.4, "atoms_within_3.6_Å_of_the_guest_xyz": "O -1.66 -0.95 -0.24; O 1.41 1.44 0.26; O -1.13 1.68 -0.26; O 1.39 -0.38 -1.70; O 0.63 -2.45 -0.28; O -0.38 -1.57 2.06; Ti 2.65 0.46 -0.58; Ti -1.04 -2.52 0.57; O 2.53 -0.88 0.89; Ti 0.39 3.09 -0.40; O -1.76 0.92 2.46; Ti -1.57 1.48 -2.32; O -0.50 0.41 -3.21; Ti -2.40 1.93 1.12; O 0.06 2.63 -2.18; Ti 1.35 -2.36 -2.16"}, "hops": [{"top_eV": 1.89, "neighbours_at_the_top_Å": "O 1.79, O 1.91, O 1.95, O 1.96", "next_site_eV": 1.38, "neighbours_there_Å": "O 1.97, O 2.02, O 2.02, O 2.14", "guest_moves_Å": 3.9, "film's_largest_move_Å": 0.7, "lesser_sites_passed": 2}, {"top_eV": 1.63, "neighbours_at_the_top_Å": "O 1.87, O 1.92, O 2.01, O 2.49", "next_site_eV": 1.34, "neighbours_there_Å": "O 1.85, O 1.96, O 2.06, O 2.09", "guest_moves_Å": 1.8, "film's_largest_move_Å": 0.7, "lesser_sites_passed": 2}, {"top_eV": 1.77, "neighbours_at_the_top_Å": "O 1.83, O 1.99, O 2.00, O 2.06", "next_site_eV": 0.54, "neighbours_there_Å": "O 1.94, O 1.96, O 1.98, O 2.06, O 2.09", "guest_moves_Å": 3.6, "film's_largest_move_Å": 0.3, "lesser_sites_passed": 3}, {"top_eV": 1.36, "neighbours_at_the_top_Å": "O 1.86, O 1.90, O 2.07, O 2.44", "next_site_eV": 0.93, "neighbours_there_Å": "O 2.00, O 2.04, O 2.05, O 2.09, O 2.17, O 2.35", "guest_moves_Å": 2.1, "film's_largest_move_Å": 0.8, "lesser_sites_passed": 2}, {"top_eV": 1.51, "neighbours_at_the_top_Å": "O 1.85, O 1.88, O 1.91", "next_site_eV": 0.79, "neighbours_there_Å": "O 1.96, O 1.98, O 2.00, O 2.10, O 2.24, O 2.26", "guest_moves_Å": 3.0, "film's_largest_move_Å": 0.8, "lesser_sites_passed": 1}, {"top_eV": 1.99, "top_is": "the highest point of a pull or a band, as no saddle converged", "neighbours_at_the_top_Å": "O 1.92, O 2.03, O 2.04, O 2.23", "next_site_eV": 0.35, "neighbours_there_Å": "O 2.00, O 2.02, O 2.06, O 2.17, O 2.17, O 2.28", "guest_moves_Å": 4.3, "film's_largest_move_Å": 1.0, "lesser_sites_passed": 2}], "film's_bonds_changed_at_the_end": {"broken": {"Ti–O": 1}}, "lasting_change_in_the_film_eV": 0.0}}}, "doubts": ["Some of these results are doubtful; see the notes after them."], "notes_on_the_results": {"doubts": ["The highest top in cell 3 is the highest point of a pull or a band, as no saddle converged, so it's rough, and more often too high than too low."]}, "run_times": ["further relaxations at one charge, in r²SCAN at the searches' cutoff, in our DFT code, 2 runs (109 atoms): 2,380 to 2,828 s each on 16 vCPUs (Intel Xeon 6975P-C).", "a stretch of the search for hops, in r²SCAN at the searches' cutoff, in our DFT code, 4 runs (109 atoms): 1,294 to 3,072 s each on one H100.", "bands that could complete a lower chain, in r²SCAN at the searches' cutoff, in our DFT code, 3 runs (109 atoms): 86 to 143 s each on one H100.", "single points in r²SCAN, with the search for lower states, in our DFT code, 9 runs (108 to 109 atoms): 144 to 1,913 s each on 8 vCPUs (AMD EPYC, Intel Xeon).", "single points in r²SCAN, then r²SCAN+rVV10, then PBEsol, with the search for lower states, in our DFT code, 7 runs (109 atoms): 248 to 1,477 s each on 8 vCPUs (AMD EPYC, Intel Xeon).", "single points in HSE06, then DD-PBE0, with the search for lower states, in our DFT code, 6 runs (109 atoms): 34 to 60 s each on one H100.", "single points in HSE06, then DD-PBE0, with the search for lower states, in our DFT code (109 atoms): 1,127 s on 16 vCPUs (AMD EPYC).", "relaxations of the film with the guest taken out, in r²SCAN at the searches' cutoff, in our DFT code, 3 runs (108 atoms): 162 to 442 s each on 4 vCPUs (AMD EPYC).", "further relaxations at one charge, in r²SCAN at the searches' cutoff, in our DFT code (109 atoms): 170 s on one H100.", "searches for saddles and their ends with a learned potential, and not DFT, 2 runs (109 atoms): 491 to 562 s each on one shared H100.", "saddles from proposed paths, in r²SCAN at the searches' cutoff, in our DFT code (109 atoms): 636 s on one H100."]}